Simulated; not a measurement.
{"formula": "Co3Ga16", "space_group": "Ccce", "property": "Bader charges", "method": {"name": "r²SCAN, with Bader's analysis of the density", "program": "our DFT code", "known_error": "In our tests on over 100 crystals, our DFT code's and VASP's mean charges of an element differed by 0.01 e in the median, and by about 0.3 e at most, in perchlorates, where our DFT code's match a calculation with all the electrons."}, "notes": ["Sites are numbered by element in the order of the structure's list, and are given only where an element's atoms differ by 0.05 e or more.", "A Bader charge is not an oxidation state: in a salt it's usually smaller, and in an alloy it also counts how the atoms share the space.", "Our own script averages the atoms' charges, and gives any maximum of the density on a bond between two like atoms of a non-metal or metalloid to those atoms.", "Electrons between the atoms, as in an electride, count as an atom's unless the density has a maximum there.", "The remaining notes are on the crystal's structure and ground state.", "r²SCAN puts the magnetic metals Cr, Fe and Co too low in energy beside many of their compounds, so one that has been made can seem unstable, most of all where that element is among its competing phases."], "structure": {"origin_choice": 2, "cell": {"a": 6.346, "b": 29.423, "c": 6.335}, "sites": [["Co", "4a", 0, 0.25, 0.25], ["Co", "8f", 0, 0.0909, 0.25], ["Ga", "8f", 0, 0.0113, 0.25], ["Ga", "8f", 0, 0.171, 0.25], ["Ga", "16i", 0.1477, 0.1274, 0.6006], ["Ga", "16i", 0.1539, 0.2175, 0.5959], ["Ga", "16i", 0.1612, 0.0617, 0.9112]], "relaxed_in": "r²SCAN", "starting_structure": "a guess, made by putting other elements into another crystal's structure, and relaxing or resizing it with learned potentials"}, "values": {"mean_charges_e": {"Co": -0.51, "Ga": 0.1}, "charges_of_unlike_sites_e": {"Ga1": 0.02, "Ga2": 0.15, "Ga3": 0.06, "Ga4": 0.1, "Ga5": 0.13}, "mean_basin_volumes_Å3": {"Co": 13.2, "Ga": 16.0}}, "ground_state": {"method": "r²SCAN", "program": "our DFT code", "energy_above_hull_meV_per_atom": 15, "magnetic_order": "none"}, "run_times": {"this_property": ["Our DFT code, r²SCAN single point with Bader charges (38 atoms, 144 k-points): 1.7 min on 16 vCPUs (AMD EPYC)."]}}